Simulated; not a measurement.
{"formula": "V6NiIr", "space_group": "Pm-3", "property": "plasma frequency and Fermi velocity", "method": {"name": "r²SCAN", "program": "The DFT code and BoltzTraP2 26.3.1", "known_error": "In our tests on 28 metals, its plasma frequencies missed the measured ones by 13% in the median and were mostly too high, most of all in the magnets Fe and FeSn, at 1.7 and 2.6 times the measured."}, "notes": ["BoltzTraP2 interpolated the bands from 791 irreducible k-points. The sums over the Fermi surface are at 300 K, without spin–orbit coupling. The plasma frequency is Drude's, unscreened. All electrons are taken to have one mean free path λ, which isn't calculated. Correlations that make electrons heavier are left out."], "structure": {"cell": {"a": 4.701}, "sites": [["V", "6f", 0.2466, 0, 0.5], ["Ni", "1a", 0, 0, 0], ["Ir", "1b", 0.5, 0.5, 0.5]], "relaxed_in": "r²SCAN", "starting_structure": "a calculated one, made by putting other elements into a structure from the Materials Project or the Crystallography Open Database and relaxing it with the learned potential PET-OMat"}, "values": {"plasma_frequency_eV": 2.73, "rms_fermi_velocity_1e5_m_per_s": 1.93, "resistivity_times_mean_free_path_1e-16_ohm_m2": 14.3}, "ground_state": {"method": "r²SCAN", "program": "dft", "energy_above_hull_meV_per_atom": 11, "magnetic_order": "none"}, "notes_on_the_results": {"notes": ["On their own k-mesh, these sums have 0.99 states per eV and atom at the Fermi level."]}, "run_times": {"this_property": ["r²SCAN single point with band energies, 2 runs (8 atoms, 432 k-points): 14 s (bands at 48 k-points) and 14 s (bands at 121 k-points) on 4 vCPUs (AMD EPYC).", "r²SCAN single point with band energies, 5 runs (8 atoms, 432 k-points): from 9 s (bands at 320 k-points) to 15 s (bands at 791 k-points) on 16 vCPUs (AMD EPYC), summing to 57 s.", "BoltzTraP2, band interpolation and Boltzmann transport, 4 runs (8 atoms, 7 bands): from 4 s (48 irreducible k-points) to 11 s (791 irreducible k-points) on 4 vCPUs (AMD EPYC), summing to 27 s.", "Together these used 19 vCPU-minutes."]}}